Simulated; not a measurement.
{"formula": "YPd2Zn", "space_group": "Pmmn", "property": "optical response and colour of a metal", "method": {"name": "r²SCAN", "program": "dft", "known_error": "In our tests on 21 metals, its reflectance near 633 nm missed the measured one by 4 percentage points in the median, but by 19 to 28 in copper, TiN and AuAl₂, and in an earlier test by 38 in VN."}, "notes": ["The spectrum is that of independent particles, without local fields or spin–orbit coupling. The free electrons' damping isn't calculated, but taken as 0.1 eV. The transitions between bands are smeared by 0.1 eV, and their lifetimes, which would smooth peaks and dips, are left out.", "A reflectance is a flat surface's at normal incidence, and the colour is that of its mirror reflection in daylight. They and ε are means over polarisations. The film is free-standing and has that mean ε, and the sunlight is AM1.5G. The sphere is far smaller than the wavelength, and a value for a range is a mean over photon energy.", "The lowest plasmon is taken as the first energy at which ε₁ rises through zero with an ε₂ under 2, or under 5 if that zero is sharp. The strongest peak of energy loss can lie far higher. Over 8 eV ε₁ often grazes zero, so the plasmon can be many eV wide, and another zero could have counted. Its energy hasn't been tested against measurement."], "caution": "The crystal's structure or ground state is in some doubt; see the notes after the results.", "structure": {"origin_choice": 2, "cell": {"a": 4.558, "b": 5.933, "c": 5.302}, "sites": [["Y", "2a", 0.25, 0.25, 0.1525], ["Pd", "4e", 0.25, 0.0148, 0.667], ["Zn", "2b", 0.25, 0.75, 0.2715]], "relaxed_in": "r²SCAN", "starting_structure": "a calculated one from the Alexandria database"}, "values": {"unscreened_plasma_energy_of_free_electrons_eV": 5.18, "least_unscreened_plasma_energy_over_polarisations_eV": 4.19, "polarisation_of_plasmon_and_onset": "along a", "lowest_plasmon_eV": 12.22, "interband_onset_eV": null, "reflectance_percent": {"450 nm": 45, "550 nm": 46, "633 nm": 51, "650 nm": 55}, "permittivity_at_633_nm": {"ε1": -4.2, "ε2": 9.9}, "interband_ε2": {"0.5 eV": 60, "0.75 eV": 55, "1 eV": 33, "1.25 eV": 24, "1.5 eV": 15, "2 eV": 9.6, "3 eV": 11, "5 eV": 6.1}, "plasmonic_quality_−ε1/ε2_at_633_nm": 0.43, "colour_CIELAB": {"L*": 74, "a*": 1, "b*": 1, "C*": 2}, "sunlight_absorbed_by_an_opaque_piece_percent": 37, "daylight_through_a_10_nm_film_percent": 37, "width_of_hyperbolic_range_eV": 0.0, "absorption_of_a_small_sphere_in_water_um2_per_um3": {"400 to 700 nm": 23, "700 to 1350 nm": 5.3}, "mean_interband_ε2_from_800_to_2500_nm": 37}, "ground_state": {"method": "r²SCAN", "program": "dft", "energy_above_hull_meV_per_atom": 55, "magnetic_order": "none"}, "notes_on_the_results": {"notes": ["The free electrons' plasma energy is 5.18 eV (6.2 along a, 5.0 along b and 4.2 along c). The plasmon is given for light polarised along a, where the crystal conducts best. That polarisation's ε₁ first rises through zero at 2.03 eV, but with an ε₂ of 6.9 that is too damped to count as a plasmon. The lowest zero that is sharp, or has little loss, is the plasmon at 12.22 eV.", "Up to 8 eV, the mean ε₂ of the transitions between bands has a local peak of 63 at 0.6 eV. For light polarised along a, the ε₂ of the transitions between bands is already over 1 at 0.3 eV, the lowest energy that is looked at, so no onset is given. A clear window, in which it stays under 1 just above the plasmon, is looked for only where the plasmon lies under 5 eV.", "At 633 nm, by axis, ε is −1.5 + 6.1i along a, −6.5 + 14i along b and −4.7 + 9.5i along c. Depending on the polarisation, it reflects 41% along a, 59% along b and 54% along c, a contrast of 19 points by the unrounded values.", "Between 0.5 and 5 eV, a small sphere of it in water absorbs with its most prominent peak at 1.91 eV, where its cross-section for each volume is 23 μm² per μm³ and ε is −2.8 + 5.6i for the polarisation that absorbs most. By 5 eV that cross-section has risen further, to 77. The sphere's plasmon needs ε₁ near −3.5 and a small ε₂.", "From 2.03 eV to 3.13 eV, ε₁ is negative for one polarisation and positive for another, and that is the widest of several such stretches. But to count as hyperbolic it has to be larger in size than ε₂ in both, and no such range is 0.05 eV wide. Within that stretch it comes nearest at 2.17 eV, where ε is 2.3 + 9.5i along a, −4.5 + 13i along b and −0.16 + 9.4i along c.", "The remaining notes are on the crystal's structure and ground state.", "The crystal lies 55 meV per atom above another structure of this formula, one built by analogy with a form of LuPd₂Zn, in space group P6_3/mmc."]}, "run_times": {"this_property": ["r²SCAN single point with independent-particle optics (8 atoms, 420 k-points, 210-point k-mesh for the optics, 135 bands, k·p interpolation between the k-points): 1.8 min on 4 vCPUs (Intel Xeon)."]}}